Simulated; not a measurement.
{"formula": "SnF3", "space_group": "Fm-3m", "property": "Seebeck coefficient against doping and temperature", "of": {"carriers": "holes"}, "method": {"name": "Boltzmann equation at a constant relaxation time, on r²SCAN's bands with spin–orbit coupling", "program": "The DFT code and BoltzTraP2 26.3.1"}, "notes": ["BoltzTraP2 interpolated the bands from 142 k-points that symmetry leaves distinct, and misses further points near the edges by about 1 meV.", "Each mass is that of one parabolic band with as many holes and the same conductivity or Seebeck coefficient.", "While one sign of carrier conducts, the coefficient depends on how the relaxation time changes with energy, and not on its length. The second set of values has scattering in proportion to the density of states, which in doped crystals missed measurements by more, nearly always falling short, and sometimes had the wrong sign.", "The highest power factor is sought among the dopings of 10¹⁷ to 10²¹ per cm³ that give the coefficient the carriers' own sign, and leave the Fermi level within 0.5 eV of the gap.", "Doping only moves the Fermi level in the static crystal's bands, which is crude at 10²¹ per cm³. Phonon drag and polarons are left out, and whether the crystal can be so doped or so heated isn't calculated.", "The remaining notes are on the crystal's structure and ground state.", "A real form can lie above another if it is made at high pressure or temperature. DFT can also misrank two forms, as r²SCAN puts rutile above anatase, and hcp Co above bcc.", "The gap of a halide in r²SCAN is typically 25 to 35% too narrow, by our tests."], "caution": "Some of these results are doubtful; see the notes after them.", "values": {"net_doping_per_cm3": [1e+18, 1e+19, 1e+20, 1e+21], "seebeck_coefficient_microvolt_per_K": {"300 K": [707, 508, 309, 109], "600 K": [753, 554, 355, 153], "900 K": [777, 578, 380, 178]}, "seebeck_coefficient_with_scattering_by_density_of_states_microvolt_per_K": {"300 K": [717, 518, 320, 121], "600 K": [767, 569, 370, 168], "900 K": [794, 595, 397, 195]}, "conductivity_over_relaxation_time_1e18_per_ohm_m_s": {"300 K": [0.022, 0.22, 2.2, 22], "600 K": [0.021, 0.21, 2.1, 21], "900 K": [0.021, 0.21, 2.0, 20]}, "fermi_level_below_the_valence_band_top_eV": {"300 K": [-0.16, -0.1, -0.04, 0.05], "600 K": [-0.36, -0.24, -0.12, 0.03], "900 K": [-0.56, -0.39, -0.2, 0.0]}, "conductivity_mass_in_electron_masses": {"300 K": [1.3, 1.3, 1.3, 1.3], "600 K": [1.3, 1.3, 1.3, 1.4], "900 K": [1.4, 1.4, 1.4, 1.4]}, "seebeck_mass_in_electron_masses": {"300 K": [5.2, 5.2, 5.1, 4.0], "600 K": [3.7, 3.7, 3.7, 3.1], "900 K": [3.0, 3.0, 3.0, 2.6]}, "highest_power_factor_over_relaxation_time_1e10_W_per_m_K2_s": {"300 K": 31, "600 K": 50, "900 K": 63}, "doping_at_that_power_factor_per_cm3": {"300 K": 5e+20, "600 K": 7e+20, "900 K": 9e+20}, "seebeck_coefficient_at_that_power_factor_microvolt_per_K": {"300 K": 175, "600 K": 181, "900 K": 184}, "gap_of_these_bands_eV": 3.37}, "structure": {"cell": {"a": 8.703}, "sites": [["Sn", "4a", 0, 0, 0], ["Sn", "4b", 0.5, 0.5, 0.5], ["F", "24e", 0.2273, 0, 0]], "relaxed_in": "r²SCAN", "starting_structure": "a calculated one from the Materials Project"}, "ground_state": {"method": "r²SCAN", "program": "dft", "energy_above_hull_meV_per_atom": 36, "magnetic_order": "none"}, "notes_on_the_results": {"notes": ["The bands have a gap of 3.37 eV, against a gap of 3.38 eV without spin–orbit coupling.", "Within 0.3 eV of their top, the valence bands have maxima at X (one valley). Valleys with a barrier of under 15 meV between them count as one.", "The remaining notes are on the crystal's structure and ground state.", "The crystal lies 36 meV per atom above another structure of this formula, one built by analogy with a form of SnGeF₆, in space group C2/c."], "on_the_method": {"known_error": "In our only tests with gaps over 1 eV in r²SCAN, on three oxides and TiCoSb, whose gaps reach 2.2 eV, it fell short of all 14 measured coefficients, typically by a third."}}, "run_times": {"this_property": ["r²SCAN+SOC single point with band energies (8 atoms, 4×4×4 k-mesh, bands at 16 k-points): 5 s on 4 vCPUs (AMD EPYC).", "r²SCAN+SOC single point with band energies, 2 runs (8 atoms, 4×4×4 k-mesh): 10 s (bands at 77 k-points) and 11 s (bands at 85 k-points) on 16 vCPUs (AMD EPYC).", "BoltzTraP2, band interpolation and Boltzmann transport (8 atoms, 2 bands, 142 irreducible k-points): 6 s on 4 vCPUs (AMD EPYC).", "BoltzTraP2, band interpolation and search for valleys (8 atoms, 2 bands, 142 irreducible k-points): 4 s on 4 vCPUs (AMD EPYC).", "Together these used 6.6 vCPU-minutes."]}}